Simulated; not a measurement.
{"formula": "Ba2HfTiO6", "space_group": "P4mm", "property": "Seebeck coefficient against doping and temperature", "of": {"carriers": "electrons"}, "method": {"name": "Boltzmann equation at a constant relaxation time, on HSE06's bands with spin–orbit coupling, as our own script fitted them to its levels and r²SCAN's", "program": "The DFT code and BoltzTraP2 26.3.1", "known_error": "In our only tests with gaps over 1 eV in r²SCAN, on three oxides and TiCoSb, whose gaps reach 2.2 eV, it fell short of all 14 measured coefficients, typically by a third."}, "notes": ["BoltzTraP2 interpolated the bands from 133 k-points that symmetry leaves distinct, and misses further points near the edges by about 1 meV.", "Each mass is that of one parabolic band with as many electrons and the same conductivity or Seebeck coefficient.", "The values without an axis are for grains of all orientations side by side.", "While one sign of carrier conducts, the coefficient depends on how the relaxation time changes with energy, and not on its length. The second set of values has scattering in proportion to the density of states, which in doped crystals missed measurements by more, nearly always falling short, and sometimes had the wrong sign.", "Doping only moves the Fermi level in the static crystal's bands, which is crude at 10²¹ per cm³. Phonon drag and polarons are left out, and whether the crystal can be so doped or so heated isn't calculated.", "The remaining notes are on the crystal's structure and ground state.", "The gap in r²SCAN is typically 20 to 30% too narrow, by our tests."], "caution": "Some of these results are doubtful; see the notes after them.", "structure": {"cell": {"a": 5.75, "c": 4.173}, "sites": [["Ba", "2c", 0.5, 0, 0], ["Hf", "1a", 0, 0, 0.4912], ["Ti", "1b", 0.5, 0.5, 0.529], ["O", "1a", 0, 0, 0.9874], ["O", "1b", 0.5, 0.5, 0.9613], ["O", "4d", 0.257, 0.257, 0.4826]], "relaxed_in": "r²SCAN", "starting_structure": "a calculated one, made by putting other elements into a structure from the Materials Project or the Crystallography Open Database and relaxing it with the learned potential PET-OMat"}, "values": {"net_doping_per_cm3": [1e+18, 1e+19, 1e+20, 1e+21], "seebeck_coefficient_microvolt_per_K": {"300 K": [-491, -295, -124, -40], "600 K": [-590, -392, -206, -85], "900 K": [-658, -460, -270, -126]}, "seebeck_coefficient_with_scattering_by_density_of_states_microvolt_per_K": {"300 K": [-435, -242, -82, -3], "600 K": [-526, -329, -144, -16], "900 K": [-579, -382, -190, -40]}, "seebeck_coefficient_by_axis_microvolt_per_K": {"a": {"300 K": [-491, -296, -124, -37], "600 K": [-589, -392, -205, -76], "900 K": [-653, -455, -263, -112]}, "c": {"300 K": [-483, -288, -115, -106], "600 K": [-596, -400, -222, -196], "900 K": [-739, -543, -362, -242]}}, "conductivity_over_relaxation_time_1e18_per_ohm_m_s": {"300 K": [0.04, 0.4, 3.9, 31], "600 K": [0.038, 0.38, 3.7, 30], "900 K": [0.034, 0.34, 3.4, 28]}, "conductivity_over_relaxation_time_by_axis_1e18_per_ohm_m_s": {"a": {"300 K": [0.057, 0.57, 5.5, 44], "600 K": [0.054, 0.53, 5.2, 41], "900 K": [0.048, 0.48, 4.7, 38]}, "c": {"300 K": [0.0065, 0.065, 0.59, 4.3], "600 K": [0.0058, 0.058, 0.55, 6.8], "900 K": [0.0064, 0.064, 0.65, 9.1]}}, "fermi_level_above_the_conduction_band_bottom_eV": {"300 K": [-0.08, -0.02, 0.07, 0.3], "600 K": [-0.22, -0.1, 0.04, 0.28], "900 K": [-0.39, -0.21, -0.02, 0.25]}, "conductivity_mass_in_electron_masses": {"300 K": [0.7, 0.7, 0.72, 0.92], "600 K": [0.75, 0.75, 0.77, 0.95], "900 K": [0.82, 0.82, 0.84, 1.0]}, "seebeck_mass_in_electron_masses": {"300 K": [0.98, 0.98, 1.0, 1.3], "600 K": [1.1, 1.1, 1.1, 1.5], "900 K": [1.2, 1.2, 1.2, 1.6]}, "highest_power_factor_over_relaxation_time_1e10_W_per_m_K2_s": {"300 K": 6.0, "600 K": 21, "900 K": 45}, "doping_at_that_power_factor_per_cm3": {"300 K": 9e+19, "600 K": 1e+21, "900 K": 1e+21}, "seebeck_coefficient_at_that_power_factor_microvolt_per_K": {"300 K": -129, "600 K": -85, "900 K": -126}, "with_a_coefficient_of_at_least_100_microvolt_per_K": {"highest_power_factor_over_relaxation_time_1e10_W_per_m_K2_s": {"600 K": 20}, "doping_at_that_power_factor_per_cm3": {"600 K": 6e+20}, "seebeck_coefficient_at_that_power_factor_microvolt_per_K": {"600 K": -101}}, "gap_of_these_bands_eV": 4.05}, "ground_state": {"method": "r²SCAN", "program": "dft", "energy_above_hull_meV_per_atom": 2, "magnetic_order": "none"}, "notes_on_the_results": {"notes": ["The bands are r²SCAN's, corrected by a fit to HSE06's own levels at 41 k-points. Near the edges the fit misses a point that is left out of it by about 2 meV, on average.", "The bands have a gap of 4.05 eV, against a gap of 2.94 eV in r²SCAN with spin–orbit coupling.", "Within 0.3 eV of their bottom, the conduction bands have minima at Γ (one valley) and at Γ (one valley, 0.29 eV higher).", "The highest power factor is sought among the dopings of 10¹⁷ to 10²¹ per cm³ that give the coefficient the carriers' own sign, and leave the Fermi level within 0.5 eV of the gap. At 600 and 900 K it is still rising at one of those limits. At 600 K its coefficient is under 100 μV/K in size, so the carriers' own conduction of heat would leave a poor thermoelectric."]}, "run_times": {"this_property": ["r²SCAN+SOC single point with band energies, 3 runs (10 atoms, 72 k-points): from 15 s (bands at 34 k-points) to 25 s (bands at 73 k-points) on 16 vCPUs (AMD EPYC), summing to 59 s.", "r²SCAN+SOC single point with band energies, 3 runs (10 atoms, 72 k-points): from 18 s (bands at 3 k-points) to 21 s (bands at 5 k-points) on 4 vCPUs (AMD EPYC), summing to 59 s.", "Gaussian-process model of a hybrid's correction to the bands, 3 runs: 1 to 2 s each on 4 vCPUs (AMD EPYC), summing to 5 s.", "HSE06+SOC single point with band energies, 2 runs (10 atoms, 36 k-points, light settings): 72 s (bands at 14 k-points) and 81 s (bands at 18 k-points) on 16 vCPUs (AMD EPYC).", "BoltzTraP2, band interpolation and Boltzmann transport (10 atoms, 20 bands, 133 irreducible k-points): 9 s on 4 vCPUs (AMD EPYC).", "BoltzTraP2, band interpolation and search for valleys (10 atoms, 20 bands, 133 irreducible k-points): 3 s on 4 vCPUs (AMD EPYC).", "Together these used 62 vCPU-minutes."]}}